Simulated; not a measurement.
{"formula": "AgCoO2", "space_group": "P6_3/mmc", "property": "point defect", "of": {"defect": "O vacancy", "site": ["O", "4e", 0, 0, 0.0861]}, "method": {"name": "r²SCAN supercell at one k-point, searched from several starting structures in PBEsol, corrected for its size, and set against HSE06's band edges", "program": "VASP 6.6.1, with our DFT code for the band edges and the permittivity, and pydefect 0.10.1 for the correction", "known_error": "Seven anion vacancies' levels were 0.6 eV from measured ones on average; formation energies were 0.5 eV off for Schottky and Frenkel pairs, nearly all in halides, and a like calculation of neutral oxygen vacancies was 0.8 eV off."}, "notes": ["O₂ is taken as no richer than at 1000 K and 1 bar, and all else is at 0 K.", "The remaining notes are on the crystal's structure and ground state.", "r²SCAN puts Cu's and Ag's filled d levels too high, so such a compound's gap is typically 0.8 to 1.5 eV too narrow, and can close."], "caution": "Some of these results are doubtful; see the notes after them.", "structure": {"cell": {"a": 2.859, "c": 24.565}, "sites": [["Ag", "2a", 0, 0, 0], ["Ag", "2c", "1/3", "2/3", 0.25], ["Co", "4f", "1/3", "2/3", 0.625], ["O", "4e", 0, 0, 0.0861], ["O", "4f", "1/3", "2/3", 0.1639]], "relaxed_in": "r²SCAN", "starting_structure": "a calculated one from the Materials Project"}, "values": {"host_band_gap_eV": 2.76, "stable_charges": [0], "further_charges_may_be_stable": true, "transition_levels": [], "formation_energy_with_fermi_level_at_valence_band_top_eV": {"0": 2.38}, "formation_energy_with_fermi_level_in_mid_gap_eV": 2.38, "growth_for_these_energies": {"favours_the_defect": "most", "chemical_potentials_from_elements_at_0_K_eV": {"O": -1.21}, "in_equilibrium_with": ["elemental Ag", "solid Co₃O₄ from the Materials Project"]}, "opposite_growth": {"chemical_potentials_from_elements_at_0_K_eV": {"O": -1.1}, "in_equilibrium_with": ["O₂ gas at 1000 K and 1 bar"], "adds_to_formation_energy_eV": 0.11}}, "ground_state": {"method": "r²SCAN", "program": "our DFT code", "energy_above_hull_meV_per_atom": 0, "magnetic_order": "none"}, "notes_on_the_results": {"notes": ["Charges from +2 to 0 were calculated, in a supercell of 144 atoms whose images lie 8.6 Å apart. There, at one mean-value k-point, away from Γ, VASP relaxed six defect structures with PBEsol, and then, with r²SCAN, the best at each charge that the defect held. A relaxation stops, often at its first step in the second functional, once it is predicted to gain under 4 meV more in the first or 8 meV in the second, and that gain is counted. One that runs out of steps may have up to 50 meV left. The size correction (after Kumagai and Oba) uses a static permittivity of 11.2 to 13.1 by axis. Of two sites it is on the one that is lowest at a charge of +2, by 0.01 eV in PBEsol. Its other charges were started only there, and on another site its levels may differ.", "Aligned by the mean electrostatic potential, HSE06's valence-band top lies 1.18 eV below r²SCAN's, and its conduction-band bottom 0.53 eV above r²SCAN's, whose gap is 1.04 eV with the supercell's settings. Unless it is said below, a deep level stays put while those edges move, so its depth changes by that edge's shift.", "The defect is neutral at every Fermi level, with no level in the gap.", "At a charge of 0, its 3 nearest Co (at first 1.91 Å away) move about 0.05 Å inwards, and its nearest Ag (at first 2.12 Å away) moves about 0.65 Å inwards.", "No run was made at a negative charge, since the search stops where PBEsol shows no level of the defect's own for more electrons, so such a state isn't ruled out.", "The host's Co may turn high-spin beside a defect, which wasn't sought, so lower states may have been missed. HSE06 may make the gap of a non-magnetic compound of Co far too wide, as it does pyrite's by over 1 eV, so levels may lie nearer one edge or both than is given. The edges' error also passes into the formation energies of charged states, and of those with a shallow or localised carrier."]}, "run_times": {"this_property": ["Our DFT code, r²SCAN single point (16 atoms, 64 k-points): 5 s on 4 vCPUs (AMD EPYC).", "Our DFT code, HSE06 single point with band energies (16 atoms, 200 k-points, bands at 4 k-points): 2.2 min on 16 vCPUs (Intel Xeon).", "Our DFT code, r²SCAN single point with band energies (16 atoms, 200 k-points, bands at 4 k-points): 9 s on 4 vCPUs (AMD EPYC).", "Our DFT code, r²SCAN DFPT Γ-point phonons, permittivity and Born charges with their ground state (16 atoms, 242 k-points, further k-points of its own for the field's response): 3.3 min on 16 vCPUs (Intel Xeon).", "pydefect, finite-size charge corrections, 4 runs: 3 s each on 4 vCPUs (AMD EPYC), summing to 12 s.", "Its runs, timed or not, include those on the perfect crystal, and any on an element, but not those behind its hull of competing phases."]}}